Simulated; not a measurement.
{"step": "MoCl4* → MoCl3* + Cl*", "covered_by": "Cl*, 10 in the cell, or 8.1 a nm²", "face": "tetragonal MoSi₂(112)", "about": "Part of a network of reactions for the thermal atomic layer deposition of MoSi2 on itself. The slab was cut from the crystal at rev-vdW-DF2's lattice (a = 3.215, c = 7.867 Å), and is 8.3 Å thick, with its lowest 57% of atoms held and Si outermost. In rev-vdW-DF2 it had the lowest surface energy of 19 endings of 9 low-index faces that aren't polar, each in its smallest cell, at chemical potentials midway between those of the film's equilibria with its two neighbouring solids. In rev-vdW-DF2's tests of this slab with Cl, CO and an adatom, a finer k-mesh than the energies' moved an energy of adsorption by up to 0.02 eV (1.8%), a wider cell (where the site was the same) by 0.03 eV (2.3%), and more held layers by 0.09 eV (7.4%), where the percentages are of those energies' mean size. Its outer atoms shift off their symmetric places, in patterns that lie within 0.02 eV a cell of one another. The film is taken to be this form of the crystal, though it may grow in another, or be amorphous.", "method": "Plane-wave PAW DFT in our DFT code. rev-vdW-DF2 made the structures and vibrations, from starts that learned potentials proposed, and r²SCAN+rVV10, optB88-vdW and RPBE are single points on those structures. optB88-vdW is close kin to rev-vdW-DF2, so their agreement shows little. RPBE has no dispersion, so it binds large fragments too weakly, to the slab and to each other. A star marks what is adsorbed. Energies are electronic, with no zero-point energy unless they say so. PET-MAD ran with D3 dispersion. The slab is Mo24Si60, with its lowest 48 atoms held, in a cell of 1.24 nm² by 25 Å, with a dipole correction. Its k-mesh is 2×2 shifted for structures and 3×3 for energies, which are extrapolated from a Gaussian smearing of 0.2 eV. Each energy had a search for lower electronic states. rev-vdW-DF2's also tested for a magnet, and the other methods have spin only where it found one. In a bond or a structure the slab's atoms are marked (s) and the layer's (l), and z is from the slab's highest atom under the layer alone. Atoms count as bonded within 1.22 times the sum of their covalent radii plus 0.1 Å, and hollows of different stacking aren't told apart. Wavenumbers are with the slab held still, so by the reduced mass the stretch of a bond to one of its atoms is too low, by up to about half where that atom is much the lighter. The layer is held still too, so the stretch of a heavy atom's bond to one of its light atoms can be several times too low. The layer's copies are spectators, and whatever the equation names is added to them. Every structure has that same count, which stay whole on the slab but are arranged anew, and its energy is taken against the layer alone, as its own search arranged it, which needn't be the lowest way. What is added can squeeze the spectators into the rest of a small cell, which can cost more than on a wide face at this coverage. Only a metal atom that is added, bare or in a complex, may bond to spectators, and not if one of its ligands is their like. Any other bond to one counts as another species, and so as another step. Whether such a layer would form, or last at a process's temperature, isn't tested here. Each reactant and product is at its lowest found, in a cell of its own with the whole layer. But MoCl4* was sought by landing the free molecule, so a lower form may lie behind a barrier. A path may pass through such a form, and the values still count from the given one.", "the_layer_alone_in_rev-vdW-DF2": {"copies_by_their_bonds": {"Cl to 1 Si": 7, "Cl to 1 Mo and 1 Si": 3}, "it_rebuilds_the_face": "It moves atoms of the slab by up to about 1.3 Å."}, "search": "The learned potential PET-MAD began 36 scans and 80 guesses with the bonds half made, tried tops in 96 further arrangements of the spectators, and refined the lowest. DFT tried 1 of its lowest paths, and a lower one may exist. Moves between sites, of the spectators too, are taken to be faster than the step.", "known_errors": ["Against 15 barriers of small molecules on Ru, Rh, Ir and NiAl, derived from measurements (three are those of functionals that match molecular beams, one of them RPBE), the mean absolute error was 0.41 eV (46% of the mean size) in rev-vdW-DF2, 0.50 (55%) in r²SCAN+rVV10, 0.35 (39%) in optB88-vdW and 0.16 (18%) in RPBE. On average rev-vdW-DF2 put the 7 from the gas 0.56 eV (77%) too low, the 5 splittings on the surface 0.29 eV (31%) too low and the 3 recombinations 0.28 eV (22%) too high. In rev-vdW-DF2, 29 differences between them of over 0.2 eV (0.87 on average) were 58% off, and 86% had the right sign. So rev-vdW-DF2 missed our pass mark (0.2 eV and 25%, with differences under 50% off and 85% right in sign). RPBE met it. Trends between faces are barely tested. No measured case had a halogen, a precursor or a large ligand, or was on Mo or a silicide.", "In all 26 whole reactions that were checked against tabulated enthalpies (of metal halides, carbonyls and RuO₄), all four methods put the way from the gaseous precursor to the film too far uphill, by a mean 1.6 to 1.9 eV a molecule (47% to 57% of the mean size). Their spread doesn't show this error, and how it's shared among the steps is unknown.", "That check is of clean faces. Among spectators only two values were checked, water's binding among O on Ru and CO's barrier to burning among O on Rh (with 0.44 of a layer, against the measured 0.5), and the mean absolute error was 0.18 eV (20% of the mean size) in rev-vdW-DF2, 0.33 (37%) in r²SCAN+rVV10, 0.18 (21%) in optB88-vdW and 0.27 (30%) in RPBE. These are too few for a pass.", "A lower arrangement may exist. A fragment that is no step's reactant has seldom had such a start.", "Of 161 random states and tops on covered faces, a search twice as long from another seed found one lower by over 0.1 eV for 29 (18%), by 1.12 eV at most, and only a higher one for 25. It found one for 1 of the 2 that had none.", "In 14 random cases with no spin in the narrower cells, VASP's r²SCAN+rVV10 gave the saddles' heights over their two ends within 0.008 eV of this program's on average (1.0% of their mean size), and 0.04 eV at worst."], "outcome": "On the lowest proposed path DFT found no saddle, and its products relaxed straight back to the reactants. The path may rise further, so the barrier is a lower bound for it. The top is no stationary point: DFT relaxed it with its reacting coordinates held where PET-MAD's path was highest, and with springs on any other bond within the adsorbate that was about to part.", "top_above_the_reactants_eV": {"covered": {"rev-vdW-DF2": 1.67, "r²SCAN+rVV10": 2.09, "optB88-vdW": 1.97, "RPBE": 4.18, "range": "2.51 eV, 101% of their mean size (0.42 eV without RPBE)"}, "clean": {"rev-vdW-DF2": 0.05, "r²SCAN+rVV10": 0.02, "optB88-vdW": 0.04, "RPBE": -0.06}}, "top_above_the_free_molecule_eV": {"covered": {"r²SCAN+rVV10": 1.66, "optB88-vdW": 1.41, "RPBE": 4.38, "signs": "agree"}, "clean": {"rev-vdW-DF2": -2.65, "r²SCAN+rVV10": -2.69, "optB88-vdW": -2.65, "RPBE": -1.21}}, "rates": {"about": "By transition-state theory, at kT/h over the highest in free energy of the top and the two sides, with no tunnelling, diffusion or count of equivalent paths. Where two fragments meet, a constant is per site, and is to be multiplied by both coverages. The adsorbate's atoms vibrate harmonically on a rigid slab, with imaginary modes and those under 50 cm⁻¹ raised to that, which understates the entropy of what is loosely bound. They leave out the layer's own vibrations and the entropy of its arrangements. The products apart have no energy here, so no rise to them is counted.", "°C": [200, 300, 400], "forward": {"rev-vdW-DF2_zero_point_change_to_the_top_eV": 0.02, "rev-vdW-DF2_prefactor_over_the_top_at_300_°C_per_s": "5.4e+09", "log10_rate_constant_per_s": {"rev-vdW-DF2": [-8.2, -5.1, -3.0], "r²SCAN+rVV10": [-12.7, -8.8, -6.1], "optB88-vdW": [-11.4, -7.8, -5.2], "RPBE": [-35.0, -27.2, -21.8], "range": [26.8, 22.1, 18.8], "range_without_RPBE": [4.5, 3.7, 3.1]}}, "from_the_gas": {"about": "Of an ideal gas that is trapped at every collision, and then either leaves or takes this step, on 15 sites a nm². It assumes a free way to where the path begins, which may be a ready hole in the layer, so the real chance may be orders of magnitude lower.", "collisions_per_site_and_s_at_10_Pa": [5200.0, 4800.0, 4400.0], "log10_chance_per_collision_if_the_way_in_is_free": {"rev-vdW-DF2": [-21.1, -18.6, -16.7], "r²SCAN+rVV10": [-25.3, -22.0, -19.7], "optB88-vdW": [-22.6, -19.8, -17.8], "RPBE": [-54.3, -45.9, -40.0], "range": [33.2, 27.3, 23.3], "range_without_RPBE": [4.2, 3.4, 3.0]}}}, "in_rev-vdW-DF2": {"apart": {"MoCl4*": "it lies clear of the slab", "Cl*": "Cl to 1 Si"}, "along_the_path": {"before": {"eV_against_the_top_on_the_structures_mesh": -0.19, "parting_Mo1–Cl2_Å": 2.57, "bonded": "Mo to 1 Mo and 4 Si; Cl to 1 Si (×2)"}, "top": {"eV_against_the_top_on_the_structures_mesh": 0.0, "parting_Mo1–Cl2_Å": 3.18, "bonded": "Mo to 1 Mo and 4 Si; Cl to 1 Si (×2)"}}, "at_the_top": {"bonds_to_the_slab_Å": {"Mo1–Mo(s)": [2.6], "Mo1–Si(s)": [2.63, 2.68, 2.84, 3.03], "Cl2–Si(s)": [2.11], "Cl4–Si(s)": [2.25]}, "own_bonds_Å": {"Mo1–Cl3": 2.31, "Mo1–Cl4": 2.48, "Mo1–Cl5": 2.3}, "bader_charge_e": -1.01, "bader_charges_e": {"Mo1": 1.13, "Cl2": -0.68, "Cl3": -0.46, "Cl4": -0.58, "Cl5": -0.43}, "work_function_eV": {"the_layer_alone": 5.7, "with_it": 5.74}, "wavenumbers_cm-1": "48 89 101 106 119 125 141 153 178 197 214 303 315 343 357", "to_the_nearest_spectators_Å": ["Cl4–Cl(l) 3.10", "Cl5–Cl(l) 3.11", "Cl5–Cl(l) 3.13"], "structure_Å": "Mo1 0.00 0.00 0.54; Cl2 -1.40 -2.75 1.34; Cl3 -2.01 0.69 1.46; Cl4 0.89 2.07 1.58; Cl5 1.01 -1.03 2.33; Mo(s) -0.29 -0.59 -1.97; Si(s) -1.06 1.71 -1.24; Si(s) 2.03 -1.01 -1.17; Si(s) -1.69 -2.21 -0.67; Si(s) 2.29 1.19 0.04; Cl(l) 1.85 5.01 1.47; Cl(l) 2.55 -2.64 0.16; Cl(l) 3.64 0.43 1.46"}}, "notes": ["MoCl4* is bound differently on the clean face (Mo to 1 Mo and 2 Si; Cl to 1 Si (×3)), so the two faces' values are of unlike states.", "Where a top lies below the reactants or the products, the barrier is only the rise to the higher of those.", "In RPBE the reactant lies above the free molecule at this structure, so barriers and rates from that state mean little there."], "doubts": ["Some of these results are doubtful; see the notes after them."], "notes_on_the_results": {"doubts": ["MoCl4*, with the layer, moves an atom of the slab by about 1.35 Å, so it doesn't simply lie on the face as that was cut.", "On PET-MAD 25 of 112 starts of MoCl4* on the clean face broke up, so it may split as it lands. Its state is only the lowest that stayed whole.", "Cl*, with the layer, moves an atom of the slab by about 1.34 Å, so it doesn't simply lie on the face as that was cut.", "The top, with the layer, moves an atom of the slab by about 1.28 Å, so it doesn't simply lie on the face as that was cut."]}, "run_times": ["a search for a fragment's layers with the learned potential PET-MAD (102 atoms): 1,778 s on 16 vCPUs (AMD EPYC).", "anneals by molecular dynamics, and relaxations with a learned potential, and not DFT (94 atoms): 93 s on one shared H100.", "relaxations with a learned potential, and not DFT (94 atoms): 1 s on one shared H100.", "rev-vdW-DF2 relaxation of a slab in our DFT code, 5 runs (94 atoms): 45 to 567 s each on 16 vCPUs (AMD EPYC, Intel Xeon).", "rev-vdW-DF2 single point on a slab in our DFT code, with a search for lower electronic states, 3 runs (94 to 99 atoms): 82 to 464 s each on 16 vCPUs (AMD EPYC, Intel Xeon).", "a search for a fragment's poses with the learned potential PET-MAD (89 atoms): 1,670 s on 16 vCPUs (AMD EPYC).", "a search for a step's saddles with the learned potential PET-MAD, 2 runs (89 to 99 atoms): 1,118 to 4,322 s each on 16 vCPUs (AMD EPYC, Intel Xeon).", "a search for a fragment's poses among spectators with the learned potential PET-MAD (99 atoms): 1,086 s on 16 vCPUs (AMD EPYC).", "rev-vdW-DF2 search for a saddle and its ends in our DFT code, with the learned potential PET-MAD choosing the steps (99 atoms): 1,068 s on 16 vCPUs (Intel Xeon).", "r²SCAN+rVV10 single point on a slab in our DFT code, with a search for lower electronic states, 2 runs (94 to 99 atoms): 91 to 139 s each on 16 vCPUs (AMD EPYC).", "optB88-vdW single point on a slab in our DFT code, with a search for lower electronic states, 2 runs (94 to 99 atoms): 32 to 41 s each on 16 vCPUs (AMD EPYC).", "RPBE single point on a slab in our DFT code, with a search for lower electronic states, 2 runs (94 to 99 atoms): 29 to 43 s each on 16 vCPUs (AMD EPYC, Intel Xeon).", "rev-vdW-DF2 force constants of an adsorbate by finite differences in our DFT code (99 atoms): 315 s on 16 vCPUs (AMD EPYC)."]}